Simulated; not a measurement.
{"property": "XPS core-level shifts at a defect", "host": "wurtzite AlN", "formula": "AlN", "space_group": "P6_3mc", "defect": "Zn on a site of Al next to Zr on a site of Al", "symbol": "Zn_Al–Zr_Al(0)", "charge": 0, "series": ["Core-level shifts of Zn in wurtzite AlN", "Core-level shifts of Zr in wurtzite AlN", "Core-level shifts of the host's atoms around a guest on a site of Al next to Zr on a site of Al in wurtzite AlN"], "method": "Every value is calculated by DFT, and not measured, in the plane-wave PAW program VASP 6.6.1. The cell has 160 sites, on a lattice from r²SCAN in our DFT code, with one mean-value k-point, a cutoff of 410 eV, a finer grid for the density than usual and the PAW files Al_GW, N, Zn and Zr_sv. The start is the lowest state of this charge in an earlier search of many sites, shapes and spins, in r²SCAN and HSE06. Its relaxation is in the meta-GGA r²SCAN, as a closed shell. That state's bonds, charges and core levels are used to choose at most three atoms, within 5.5 Å of the defect. On that structure, r²SCAN, the screened hybrid HSE06 and the GGA PBEsol give each one's binding energy as the difference of two total energies (ΔSCF), without and with a whole core hole. Its electron leaves the cell, the valence electrons relax, and the atoms and the other core electrons are held. The hole has no spin, and there is no spin–orbit coupling. Such an energy holds a constant of the PAW file, so only its shift is given, from a reference in the same supercell. Our own code aligns each cell with the perfect one by its far atoms' core levels, and takes out the potential of a charged defect's images, as Kumagai and Oba's point charges (Phys. Rev. B 89, 195205) in the crystal's calculated static permittivity. Bader charges are from critic2, with the smooth valence density summed in the whole density's basins, so they can differ from all-electron ones. The warm-ups start from neutral atoms' density, which in a charged cell draws a harmless warning from VASP's mixer (BRMIX).", "definitions": "A positive shift is to a higher binding energy. It's that between two peaks of one sample, with one Fermi level, in the limit of few defects. A defect that moves the Fermi level also moves all the peaks together, which isn't counted. A charged defect's own potential is counted, with no screening by free carriers or by a nearby defect of the other sign. The initial-state part is from the Kohn–Sham core level in the ground state, and the screening part is the rest, which is negative where the electrons screen the hole better than at the reference. The final state is the one that an SCF with a closed shell reached, and there are no satellites, widths or intensities. Few atoms lie beside a dilute defect, so a shift doesn't show that its peak could be seen. A small v is a vacancy.", "lab_check": "This method missed its lab check, whose mark was a mean miss of 25%. On 36 shifts of a host's atom with one or two known bonds changed, r²SCAN's mean miss was 0.63 eV, or 56% of the measured shifts' mean size (59% in HSE06 and 52% in PBEsol). Of the 34 that were measured at 0.3 eV or more, it gave 33 the right sign and 1 almost no shift, but it gave the smaller shift of Si–H in silicon the wrong sign. All are lines of O, C, Si, Ge or As, so no metal's line was checked, and none was measured at a lone defect in a bulk crystal. They are of the same bond at a surface, at an interface or in a film, where its strain, screening and charge differ. Our shift was too large in 13 of the 14 where our defect was charged (mostly O–H), and too small in 15 of the 22 where it was neutral. On 6 shifts between two forms of a guest, mostly in heavily doped or implanted samples, r²SCAN's mean miss was 2.55 eV (89%), with every sign right. Most of that miss is from two shifts in SiO₂ between forms of opposite charge, which it made about 2.5 times too large.", "known_error": "In our tests in r²SCAN, a cell about twice as large moved 35 shifts at 16 charged defects by a mean 0.02 eV (1.5% of their mean size) and at most 0.08, and 12 shifts at 6 neutral ones by a mean 0.04 eV (6%) and at most 0.15, at a deep defect in silicon. A cutoff of 600 eV with harder PAW files for the light elements moved 20 shifts by a mean 0.01 eV (0.7%). Like atoms' core levels in the perfect cells differ by up to 0.04 eV, and mostly by under 0.01, so a shift of under 0.1 eV means little. Searching 61 defects again, with three times the random moves, found a lower state at 7 of their 183 stable charges (4%).", "lines": [{"line": "Zn 2p", "atom": "Zn1", "which": "the defect's own Zn", "neighbours_in_r²SCAN": "4 N at 2.00 to 2.06 Å", "Bader_charge_in_r²SCAN_e": 1.07, "against": "the line of Zn_Al(-1) in the same crystal", "shift_eV": {"r²SCAN": 0.63, "HSE06": 0.63, "PBEsol": 0.61}, "agreement_between_methods": "The three methods agree on the sign. They span 0.02 eV, or 3% of their mean size.", "parts_in_r²SCAN_eV": {"initial_state": 0.71, "screening": -0.08}, "alignment_and_images_included_in_r²SCAN_eV": 0.49, "reference_sites_in_r²SCAN": [{"neighbours": "4 N at 2.02 to 2.03 Å", "Bader_charge_e": 1.08}]}, {"line": "Zr 3d", "atom": "Zr2", "which": "the defect's own Zr", "neighbours_in_r²SCAN": "4 N at 2.01 to 2.05 Å", "Bader_charge_in_r²SCAN_e": 2.27, "against": "the line of Zr_Al(+1) in the same crystal", "shift_eV": {"r²SCAN": -0.67, "HSE06": -0.66, "PBEsol": -0.65}, "agreement_between_methods": "The three methods agree on the sign. They span 0.02 eV, or 3% of their mean size.", "parts_in_r²SCAN_eV": {"initial_state": -0.64, "screening": -0.03}, "alignment_and_images_included_in_r²SCAN_eV": -0.46, "reference_sites_in_r²SCAN": [{"neighbours": "5 N at 2.04 to 2.91 Å", "Bader_charge_e": 2.28}]}, {"line": "N 1s", "atom": "N6", "which": "the N whose bonds the defect changes most, or one of several such, which is on or near a site of its own, 2.0 Å from the nearest part of the defect", "neighbours_in_r²SCAN": "2 Al at 1.86 Å, 1 Zr at 2.01 Å and 1 Zn at 2.06 Å", "Bader_charge_in_r²SCAN_e": -2.03, "against": "the line of N in the perfect crystal", "shift_eV": {"r²SCAN": -0.27, "HSE06": -0.26, "PBEsol": -0.22}, "agreement_between_methods": "The three methods agree on the sign. They span 0.05 eV, or 20% of their mean size.", "parts_in_r²SCAN_eV": {"initial_state": 0.1, "screening": -0.37}, "alignment_and_images_included_in_r²SCAN_eV": 0.04, "reference_sites_in_r²SCAN": [{"neighbours": "4 Al at 1.89 to 1.90 Å", "Bader_charge_e": -2.41}]}], "structure_in_r²SCAN": {"shape": "One Zn lies on a 4-fold site of Al, with 4 N at 2.00 to 2.06 Å. One Zr lies on a 4-fold site of Al, with 4 N at 2.01 to 2.05 Å. Those two atoms are 3.16 Å apart.", "largest_force_eV_per_Å": 0.01, "triplet_above_the_closed_shell_at_this_structure_and_k_point_eV": 4.81, "nearest_and_most_shifted_atoms": {"columns": "atom, x, y and z (Å from the defect's middle), Bader charge (e), and initial-state shift (eV; Al 2p, N 1s, Zn 2p and Zr 3d) from its own site in the perfect crystal, or for one of the defect's own atoms from its reference", "rows": ["Zn1 0.786 0.456 1.294 +1.07 +0.71", "Zr2 -0.786 -0.456 -1.294 +2.27 -0.64", "N3 0.744 0.432 3.298 -2.25 -0.42", "N4 2.401 -0.524 0.611 -2.25 -0.40", "N5 0.748 2.346 0.613 -2.25 -0.40", "N6 -0.921 -0.532 0.713 -2.03 +0.10", "N7 -2.493 0.515 -1.887 -2.21 +0.32", "N8 0.912 0.528 -1.896 -2.21 +0.18", "N9 -0.802 -2.423 -1.888 -2.21 +0.32", "N10 -0.798 -0.462 -4.249 -2.41 +0.52", "Al11 2.296 -0.462 3.752 +2.42 -0.25", "Al12 0.744 2.224 3.753 +2.41 -0.25", "Al13 3.855 0.426 1.249 +2.41 -0.25", "Al14 -0.807 -0.464 3.752 +2.42 -0.20", "Al15 2.299 3.130 1.247 +2.41 -0.25", "Al16 0.805 0.466 -3.785 +2.41 +0.15", "Al17 -0.802 -0.464 -6.200 +2.41 +0.28"]}, "references": {"Zn_Al(-1)": "One Zn lies on a 4-fold site of Al, with 4 N at 2.02 to 2.03 Å.", "Zr_Al(+1)": "One Zr lies on a 4-fold site of Al, with 5 N at 2.04 to 2.91 Å."}, "primitive_cell_Å": ["3.1071 0.0000 0.0000", "-1.5536 2.6908 0.0000", "0.0000 0.0000 4.9789"], "supercell_matrix": [[-4, 0, 0], [1, -2, 2], [2, 5, 0]], "nearest_image_Å": 12.4}, "run_times": ["r²SCAN relaxation in VASP, with core levels and a triplet's single point, 3 runs (160 atoms): 300 to 685 s each on 16 vCPUs (AMD EPYC, Intel Xeon).", "r²SCAN relaxation of the perfect cell in VASP, with core levels (160 atoms): 212 s on 16 vCPUs (AMD EPYC).", "r²SCAN single point in VASP, and its Bader charges in critic2, 4 runs (160 atoms): 268 to 386 s each on 16 vCPUs (AMD EPYC, Intel Xeon).", "r²SCAN single points without a core hole and with each, in VASP, from a semilocal warm-up, 4 runs (160 atoms): 349 to 1,469 s each on 16 vCPUs (AMD EPYC, Intel Xeon).", "HSE06 single point without a core hole, in VASP, from a semilocal warm-up, 4 runs (160 atoms): 517 to 826 s each on 16 vCPUs (AMD EPYC, Intel Xeon).", "HSE06 single point with a core hole, in VASP, from a semilocal warm-up, 6 runs (160 atoms): 332 to 615 s each on 16 vCPUs (AMD EPYC, Intel Xeon).", "PBEsol single points without a core hole and with each, in VASP, from a semilocal warm-up, 4 runs (160 atoms): 110 to 665 s each on 16 vCPUs (AMD EPYC, Intel Xeon).", "PBEsol single point without a core hole, in VASP, from a semilocal warm-up (160 atoms): 184 s on 16 vCPUs (AMD EPYC)."]}